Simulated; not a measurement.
{"formula": "Rh2MnSi", "space_group": "P4/mmm", "property": "optical response and colour of a metal", "method": {"name": "r²SCAN", "program": "dft", "known_error": "In our tests on 21 metals, its reflectance near 633 nm missed the measured one by 4 percentage points in the median, but by 19 to 28 in copper, TiN and AuAl₂, and in an earlier test by 38 in VN."}, "notes": ["The spectrum is that of independent particles, without local fields or spin–orbit coupling. The free electrons' damping isn't calculated, but taken as 0.1 eV. The transitions between bands are smeared by 0.1 eV, and their lifetimes, which would smooth peaks and dips, are left out.", "A reflectance is a flat surface's at normal incidence, and the colour is that of its mirror reflection in daylight. They and ε are means over polarisations. The film is free-standing and has that mean ε, and the sunlight is AM1.5G. The sphere is far smaller than the wavelength, and a value for a range is a mean over photon energy.", "These are the figures of the magnetic order that is given, and can change much with that order. The plasma energy and colour can be far off if the moments are false.", "The lowest plasmon is taken as the first energy at which ε₁ rises through zero with an ε₂ under 2, or under 5 if that zero is sharp. The strongest peak of energy loss can lie far higher. Over 8 eV ε₁ often grazes zero, so the plasmon can be many eV wide, and another zero could have counted. Its energy hasn't been tested against measurement.", "The remaining notes are on the crystal's structure and ground state.", "r²SCAN can give a metal moments that are too large, or that the real one lacks, and can choose the wrong order."], "values": {"unscreened_plasma_energy_of_free_electrons_eV": 3.34, "least_unscreened_plasma_energy_over_polarisations_eV": 3.26, "polarisation_of_plasmon_and_onset": "none, as they are those of the mean ε", "lowest_plasmon_eV": 19.92, "interband_onset_eV": null, "reflectance_percent": {"450 nm": 51, "550 nm": 54, "633 nm": 58, "650 nm": 57}, "permittivity_at_633_nm": {"ε1": 3.7, "ε2": 30}, "interband_ε2": {"0.5 eV": 13, "0.75 eV": 19, "1 eV": 45, "1.25 eV": 31, "1.5 eV": 28, "2 eV": 29, "3 eV": 15, "5 eV": 7.5}, "colour_CIELAB": {"L*": 79, "a*": 1, "b*": 4, "C*": 4}, "sunlight_absorbed_by_an_opaque_piece_percent": 44, "daylight_through_a_10_nm_film_percent": 19, "width_of_hyperbolic_range_eV": 0.0, "absorption_of_a_small_sphere_in_water_um2_per_um3": {"400 to 700 nm": 13, "700 to 1350 nm": 3.7}, "mean_interband_ε2_from_800_to_2500_nm": 29}, "structure": {"cell": {"a": 2.849, "c": 6.569}, "sites": [["Rh", "2g", 0, 0, 0.2831], ["Mn", "1c", 0.5, 0.5, 0], ["Si", "1d", 0.5, 0.5, 0.5]], "relaxed_in": "r²SCAN", "starting_structure": "a calculated one from the Open Quantum Materials Database"}, "ground_state": {"method": "r²SCAN", "program": "dft", "energy_above_hull_meV_per_atom": 0, "magnetic_order": "antiferromagnetic"}, "notes_on_the_results": {"notes": ["The free electrons' plasma energy is 3.34 eV (3.3 across c and 3.5 along c). The mean ε₁ first rises through zero at 0.51 eV, but with an ε₂ of 21 that is too damped to count as a plasmon. The lowest zero that is sharp, or has little loss, is the plasmon at 19.92 eV.", "Up to 8 eV, the mean ε₂ of the transitions between bands has local peaks of 45 at 1.0 eV and 6.1 at 6.4 eV. It is already over 1 at 0.3 eV, the lowest energy that is looked at, so no onset is given. A clear window, in which it stays under 1 just above the plasmon, is looked for only where the plasmon lies under 5 eV.", "At 633 nm, by axis, ε is 7.3 + 28i across c and −3.5 + 36i along c. Depending on the polarisation, it reflects 55% across c and 64% along c, a contrast of 9 points.", "The absorption of a small sphere of it in water has no strong, clear peak between 0.5 and 5 eV, but rises to 63 μm² per μm³ by 5 eV. The sphere's plasmon needs ε₁ near −3.5 and a small ε₂.", "From 1.91 eV to 3.36 eV, ε₁ is negative for one polarisation and positive for another, and that is the widest of several such stretches. But to count as hyperbolic it has to be larger in size than ε₂ in both, and no such range is 0.05 eV wide. Within that stretch it comes nearest at 3.08 eV, where ε is 3.1 + 16i across c and −2.6 + 14i along c."]}, "run_times": {"this_property": ["r²SCAN single point with independent-particle optics (8 atoms, 810 k-points, 405-point k-mesh for the optics, 119 bands, k·p interpolation between the k-points, spin-polarised): 2.7 min on 4 vCPUs (Intel Xeon)."]}}